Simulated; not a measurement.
{"formula": "V2RhIr", "space_group": "Cmmm", "property": "magnetocrystalline anisotropy and orbital moments", "method": {"name": "r²SCAN with spin–orbit coupling, in the projected form, by second variation, summed by tetrahedra", "program": "dft", "known_error": "On 20 ferromagnetic metals in our tests, given their measured structures and orders, it had the measured easy direction for 16 and the anisotropy constant within a factor of two for 10, but another order can reverse its sign. r²SCAN has no unique form for spins that can tilt. On 60 random magnets with small cells, in the DFT code but with smearing, older PAW data and coarser k-meshes, the spin–orbit part in its multicollinear form, which we trust less, differed from the projected form's by a median of 21%, and had the other sign for 6. In the projected form, second variation came within 10% of self-consistent runs for 56 of the 58 of those that had both."}, "notes": ["With so heavy an element, second variation can be a third off a self-consistent result.", "The anisotropy is for 0 K, and includes the dipolar energy. We haven't tested the orbital moments against measurements."], "caution": "The crystal's structure or ground state is in some doubt; see the notes after the results.", "structure": {"cell": {"a": 7.101, "b": 7.724, "c": 3.97}, "sites": [["V", "2a", 0, 0, 0], ["V", "2b", 0.5, 0, 0], ["V", "4j", 0, 0.2124, 0.5], ["Rh", "4e", 0.25, 0.25, 0], ["Ir", "4h", 0.2796, 0, 0.5]], "relaxed_in": "r²SCAN", "starting_structure": "a calculated one, made by putting other elements into a structure from the Materials Project or the Crystallography Open Database and relaxing it with the learned potential PET-OMat"}, "values": {"anisotropy_constant_MJ_per_m3": 0.08, "anisotropy_energy_meV_per_magnetic_atom": 0.027, "easy_axis": "b", "hard_axis": "c", "direction_is_clear_of_the_k_point_error": true, "orbital_moments_μB": {"spins along b": {"V3": -0.004}, "spins along a": {"V3": 0.004}}}, "ground_state": {"method": "r²SCAN", "program": "dft", "energy_above_hull_meV_per_atom": 21, "magnetic_order": "antiferromagnetic"}, "notes_on_the_results": {"notes": ["In the calculated order, spins are opposed in all of the V3–V3 pairs at 3.28 Å and in all at 3.60 Å. An element's sites are numbered as they come in the structure. The real crystal's pattern can be another.", "Spin–orbit coupling is added to the collinear state by second variation. In r²SCAN the spin moments within atomic spheres are V3 ±0.77 μB.", "The easiest direction is b. Spins along a cost 0.0273 meV per magnetic atom more, and along c, the hardest, 0.1870. The barrier between the first two is K = 0.080 MJ/m³, to within about 0.036 from the k-points and how they are summed.", "In meV per magnetic atom, the energy along a less that along b is made of +0.0256 from spin–orbit coupling in second variation with smearing, +0.0013 from removing the smearing and +0.0005 from the dipolar fields between the atoms (without a sample's shape). Half the change in each element's spin–orbit energy is V +0.0099, Rh −0.0170, Ir +0.0304. That splits what two elements cause together equally between them, and would add up to the first part if second order were exact.", "Orbital moments are means over a site's atoms, projected on orthogonalised (Löwdin) atomic orbitals, in second variation, and positive where parallel to the atom's spin.", "The dipolar part is summed over the spin density of the run without spin–orbit coupling. It leaves out each atom's field on itself, taking an atom to be all the points that lie nearest to it. With touching spheres as the atoms, it would be +0.0006 meV per magnetic atom, in place of +0.0005.", "In its projected form, r²SCAN sees the spin density only along the direction that is being tested, so a tilt of the spins away from that direction has no exchange field.", "The finest k-mesh has 11,664 points. The directions' energies are summed on it by tetrahedra, which have no smearing but converge more slowly with the k-mesh. The density, the spin and orbital moments and the elements' shares have a Gaussian smearing of 0.1 eV. The PAW data and the cutoff, of 627 eV, are the defaults of the DFT code.", "The remaining notes are on the crystal's structure and ground state.", "DFT often gives a metal weak moments that the real one lacks, so this one's may not be real."]}, "run_times": {"this_property": ["r²SCAN single point (8 atoms, 432 k-points, spin-polarised): 70 s on 8 vCPUs (Intel Xeon).", "NumPy and SciPy, dipolar sum over the spin density: 6 s on 8 vCPUs (Intel Xeon).", "r²SCAN single point with force-theorem magnetic anisotropy, continued from the converged state, 2 runs (8 atoms, 432 k-points, spin-polarised): 5.8 min (3,456-point k-mesh for the non-self-consistent bands) and 16 min (11,664-point k-mesh for the non-self-consistent bands) on 8 vCPUs (Intel Xeon).", "Together these used 3.0 vCPU-hours."]}}